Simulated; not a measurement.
{"formula": "Sr3Ni2O6", "space_group": "R-3c", "property": "relaxed structure and formation energy", "method": {"name": "r²SCAN+U (U = 2.4 eV on Ni)", "program": "dft", "known_error": "On oxides and halides with a U in our tests, it missed measured formation enthalpies by 0.03 eV per atom and volumes by 1% on average. Its competing phases and elements may have used any of our builds. Put on one zero, their energies agreed within 0.13 meV per atom in nine of ten, but about one magnetic run in fifty ended in another state."}, "notes": ["A learned potential took the relaxation's first steps, and DFT finished it. No distortion of lower symmetry was looked for, except any that an order of spins or orbitals brings, so the crystal may be unstable against one.", "The hull is built from a list of measured and predicted phases of these elements, in the same method. Most of those were relaxed by a learned potential and then loosely by DFT, which in a few left the potential's cell as it was.", "The energies of the metals with a U, and of O₂, F₂ and Cl₂, each have a shift that is fitted to measured formation enthalpies.", "A label such as Ni1 counts that element's sites, in the structure's order.", "The formation energy is relative to fcc Sr (ferromagnetic in r²SCAN, unlike the real metal; the moments lower that metal by about 8 meV per Sr atom), Ni's fitted energy and O₂'s fitted energy.", "In our tests on oxides of divalent Mn or Ni, the gap in r²SCAN with a U was mostly too narrow, by up to 1.8 eV.", "r²SCAN+U can choose the wrong magnetic order, or give one to a crystal that really has none."], "caution": "Some of these results are doubtful; see the notes after them.", "values": {"formation_energy_eV_per_atom": -2.205, "energy_above_hull_meV_per_atom": 0, "band_gap_eV": 1.73, "gap_is_direct": false, "least_direct_gap_eV": 1.86, "density_g_per_cm3": 5.65, "volume_Å3_per_atom": 12.72, "magnetic_order": "ferromagnetic", "kind_of_order_is_decided_in_this_method": false, "net_moment_μB_per_formula_unit": 2.0, "dimensions_of_bonding": 3, "is_polar": false, "nearest_neighbours_Å": {"Ni–O": 1.9, "Sr–O": 2.52}, "neighbours": {"Sr": "8 O at 2.52 to 2.70 Å", "Ni1": "6 O at 2.14 Å [distorted NiO₆ trigonal prism]", "Ni2": "6 O at 1.90 Å [NiO₆ octahedron, angles 86 to 94°]", "O": "2 Ni at 1.90 and 2.14 Å (83° apart) and 4 Sr at 2.52 to 2.70 Å"}, "shortest_distances_of_other_pairs_Å": {"Ni–Ni": 2.69, "Sr–Ni": 3.15, "Sr–Sr": 3.51}, "lowest_mixture_of_other_formulas": [{"formula": "Sr4Ni3O9", "space_group": "P321", "share_of_atoms": 0.727, "formation_energy_eV_per_atom": -2.105, "structure_is_from": "the Materials Project"}, {"formula": "SrO", "space_group": "Fm-3m", "share_of_atoms": 0.182, "formation_energy_eV_per_atom": -3.05, "structure_is_from": "the Materials Project"}, {"formula": "NiO", "space_group": "Fm-3m", "share_of_atoms": 0.091, "formation_energy_eV_per_atom": -1.234, "structure_is_from": "the Materials Project"}], "energy_above_that_mixture_meV_per_atom": -8}, "structure": {"cell": {"a": 9.486, "c": 10.777}, "sites": [["Sr", "18e", 0.3662, 0, 0.25], ["Ni", "6a", 0, 0, 0.25], ["Ni", "6b", 0, 0, 0], ["O", "36f", 0.0251, 0.1691, 0.3917]], "relaxed_in": "r²SCAN+U (U = 2.4 eV on Ni)", "before_relaxation": {"source": "a guess, made by putting other elements into another crystal's structure, and relaxing or resizing it with learned potentials", "space_group": "R-3c", "cell": {"a": 9.496, "c": 10.756}, "sites": [["Sr", "18e", 0.3671, 0, 0.25], ["Ni", "6a", 0, 0, 0.25], ["Ni", "6b", 0, 0, 0], ["O", "36f", 0.026, 0.169, 0.3907]]}}, "notes_on_the_results": {"notes": ["Another state ties with parallel spins, which are shown by convention.", "The lowest orders that were compared lie within 1 meV per magnetic atom of each other, so in this method the crystal would order only below about 10 K, if at all, unless other pairs of spins couple more strongly.", "Through its 8 O, Sr shares faces with 4 Sr and 2 Ni, edges with 4 Sr and 3 Ni, and corners with 4 Sr and 4 Ni. Through its 6 O, Ni1 shares faces with 2 Ni, edges with 9 Sr, and corners with 6 Sr. Through its 6 O, Ni2 shares faces with 6 Sr and 2 Ni, and corners with 6 Sr.", "Another structure of this formula, one built by analogy with a form of Sr₃Fe₂O₆, in space group I4/mmm, lies 55 meV per atom above the crystal.", "The relaxed crystal is itself among the listed phases, one built by analogy with a form of Sr₃Co₂O₆.", "The magnetic order is undecided, since the lowest states are too close to rank with confidence.", "The gap depends on the order: in r²SCAN+U and on the same k-points, another state, with opposed spins and no net moment, has a gap that is 0.06 eV wider.", "Occupations of the d shells' natural orbitals, out of 1 for each spin, with U = 2.4 eV on Ni: Ni1, majority 1.00 × 4, 0.99 and minority 0.99 × 3, 0.15 × 2; Ni2, majority 1.00 × 3, 0.55 × 2 and minority 1.00 × 3, 0.53 × 2.", "The electrons with a U may settle in several states, and this is the lowest that a search found in this cell.", "The band gap runs from the top of the valence bands at the zone-boundary point k = (0.5, 0.5, 0) in the majority spin to the bottom of the conduction bands at Γ in the other. The least direct gap within one spin lies at the zone-boundary point k = (0.5, 0.5, 0). Here k is in the reciprocal axes of the conventional cell."]}, "run_times": {"relaxation_and_ground_state": ["The learned potential PET-OMat, first guess at the structure, which DFT may not use (22 atoms): 11 s on 4 vCPUs (AMD EPYC).", "r²SCAN+U single point, 15 runs (22 atoms, spin-polarised): from 12 s (3×3×3 k-mesh, light settings) to 92 s (54 k-points) on 4 vCPUs (AMD EPYC), summing to 9.0 min.", "r²SCAN+U single point, 6 runs (spin-polarised): from 11 s (22 atoms, 128 k-points) to 53 s (44 atoms, 64 k-points) on 16 vCPUs (AMD EPYC), summing to 3.4 min.", "r²SCAN+U search for the lowest filling of the orbitals, 3 runs (22 atoms, 3×3×3 k-mesh, spin-polarised, light settings): 17 to 95 s each on 4 vCPUs (AMD EPYC), summing to 3.4 min.", "r²SCAN+U relaxation (22 atoms, 54 k-points, spin-polarised, 6 steps): 16 s on 16 vCPUs (AMD EPYC).", "r²SCAN+U single point (22 atoms, 54 k-points, light settings): 15 s on 4 vCPUs (AMD EPYC).", "r²SCAN+U single point with band energies, 2 runs (22 atoms, 128 k-points, spin-polarised): 25 s (bands at 42 k-points) and 25 s (bands at 32 k-points) on 16 vCPUs (AMD EPYC).", "Together these used 2.1 vCPU-hours."]}}